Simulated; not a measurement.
{"formula": "Na2AgCeBr8", "space_group": "P-1", "property": "effective masses", "method": {"name": "r²SCAN+rVV10 without spin–orbit coupling or phonons, as the bare bands' conductivity masses, averaged over each edge's carriers at 300 K", "program": "The DFT code and BoltzTraP2 26.3.1"}, "notes": ["A carrier's mass is the harmonic mean over directions.", "The distance to the next band is the least at one k-point, among the states within 0.1 eV of the edge.", "The moments are held in their order, which a real crystal may have lost at 300 K. Another order, even of nearly the same energy, can halve or double a heavy mass.", "Values are capped at 50 mₑ. A heavier mass is only rough, and the interpolation's noise can make it far too light.", "The remaining notes are on the crystal's structure and ground state.", "r²SCAN leaves the 4f electron of trivalent Ce at the Fermi level, which can make an insulator a metal. A partly filled 4f shell has several states in r²SCAN, and a calculation can end in one that is up to 0.1 eV per atom above the lowest.", "Without a U, the gap in r²SCAN+rVV10 of a compound with moments on an open d shell can be several times too narrow.", "r²SCAN+rVV10 can choose the wrong magnetic order, or give one to a crystal that really has none."], "caution": "Some of these results are doubtful; see the notes after them.", "structure": {"cell": {"a": 6.654, "b": 7.976, "c": 8.204, "alpha": 87.16, "beta": 87.44, "gamma": 58.09}, "sites": [["Na", "2i", 0.5026, 0.4982, 0.2364], ["Ag", "1a", 0, 0, 0], ["Ce", "1b", 0, 0, 0.5], ["Br", "2i", 0.0205, 0.2583, 0.2714], ["Br", "2i", 0.0231, 0.2241, 0.7541], ["Br", "2i", 0.454, 0.7815, 0.9905], ["Br", "2i", 0.4878, 0.7574, 0.4892]], "relaxed_in": "r²SCAN+rVV10", "starting_structure": "a calculated one from the Alexandria database"}, "values": {"electron_mass_mₑ": 24, "electron_masses_by_direction_mₑ": {"at 19° from c": 14, "at 22° from a": 18, "normal to the ac plane": "over 50"}, "electron_mass_within_layers_mₑ": 26, "electron_density_of_states_mass_mₑ": 10, "effective_density_of_conduction_states_at_300_K_per_cm3": 7.9e+20, "distance_to_the_next_conduction_band_of_its_spin_eV": 0.07, "hole_mass_mₑ": 9.7, "hole_masses_by_direction_mₑ": {"along c": 3.5, "at 2° from a": 37, "normal to the ac plane": "over 50"}, "hole_mass_within_layers_mₑ": 7.0, "hole_density_of_states_mass_mₑ": 8.6, "effective_density_of_valence_states_at_300_K_per_cm3": 6.3e+20, "distance_to_the_next_valence_band_of_its_spin_eV": 0.21}, "ground_state": {"method": "r²SCAN+rVV10", "program": "dft", "energy_above_hull_meV_per_atom": 36, "magnetic_order": "antiferromagnetic", "kind_of_order_is_decided_in_this_method": false}, "notes_on_the_results": {"notes": ["Electrons: 13.9 mₑ at 19° from c, 18.3 at 22° from a and 960 normal to the ac plane, with a harmonic mean of 23.6. Within the layers the mass runs from 14.3 mₑ at 2° from c to 140 at 20° from the normal to the ac plane, with a harmonic mean of 25.9, or 22.2 with the heavier counted as 50. Their density-of-states mass, with all bands and valleys, is 9.99 mₑ. At the edge's own wavevector, the next band of its spin lies 0.15 eV higher. Among the states within 0.1 eV of the edge, that vertical distance falls to about 0.07 eV.", "Holes: 3.54 mₑ along c, 37.1 at 2° from a and 710 normal to the ac plane, with a harmonic mean of 9.66. Within the layers the mass runs from 3.55 mₑ along c to 230 at 20° from the normal to the ac plane, with a harmonic mean of 6.98, or 6.62 with the heavier counted as 50. Their density-of-states mass, with all bands and valleys, is 8.62 mₑ. At the edge's own wavevector, the next band of its spin lies 0.57 eV lower. Among the states within 0.1 eV of the edge, that vertical distance falls to about 0.21 eV.", "The gap of these bands, 0.43 eV, is well under HSE06's, 1.17, so their edges may be other states than the real ones, or have other shapes.", "The conduction band may be cerium's 4f, which r²SCAN misplaces.", "The magnetic cell is twice as large as the crystal's primitive cell. That folds the bands, so the next band can be the same one, brought from another wavevector.", "The remaining notes are on the crystal's structure and ground state.", "The crystal's relaxation moved far from the starting structure.", "The magnetic order is undecided, since the lowest states are too close to rank with confidence.", "The gap depends on the order: in r²SCAN+rVV10 and on the same k-points, another state, with a net moment of 1.0 μB per formula unit, has a gap that is 0.06 eV narrower.", "Its Ce comes out tetravalent, with no moment, which is doubtful in a compound without N, O, F or Cl: in our tests Ce was trivalent in all 30 such compounds that had a gap and a measured structure, though most of their formulas ask for that. So the real crystal, if it exists, may have moments on Ce, and then a narrower gap or none, whatever the method's usual error."], "on_the_method": {"known_error": "We have no test on magnets or on bands as narrow as its electrons' and holes', whose masses depend strongly on the functional, and whose real carriers often hop as small polarons."}}, "run_times": {"this_property": ["r²SCAN+rVV10 single point with band energies, 7 runs (24 atoms, 72 k-points, spin-polarised): from 21 s (bands at 2 k-points) to 3.2 min (bands at 160 k-points) on 16 vCPUs, summing to 14 min.", "BoltzTraP2, band interpolation and Boltzmann transport (24 atoms, 26 bands, 287 irreducible k-points): 5 s on 4 vCPUs (AMD EPYC).", "Together these used 3.8 vCPU-hours."]}}